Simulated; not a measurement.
{"formula": "BaV2SiO8", "space_group": "C2/m", "property": "spin–orbit splittings at the band edges", "method": {"name": "r²SCAN with spin–orbit coupling", "program": "dft", "known_error": "In our tests on 11 semiconductors with no atom heavier than tellurium, r²SCAN's split-off energies were typically 5% under the measured ones (in Carrier and Wei, arXiv:cond-mat/0403409), while its gaps are usually too narrow, and its spin splittings have had only one test against measurement (Sakano et al., arXiv:1205.3005)."}, "notes": ["The bands, and so the gap, were made self-consistent with spin–orbit coupling, with no atom moved.", "The crystal has an inversion, which with time reversal keeps every level twofold, so no band's spins are split.", "Coordinates of k are in the reciprocal axes of the conventional cell.", "The remaining notes are on the crystal's structure and ground state.", "In our tests on thirteen oxides of pentavalent V, the gap in r²SCAN was from 13% narrower than the measured one to 30% wider, and more often wider."], "structure": {"cell": {"a": 8.482, "b": 5.352, "c": 7.475, "beta": 93.79}, "sites": [["Ba", "2a", 0, 0, 0], ["V", "4i", 0.3666, 0, 0.6966], ["Si", "2c", 0, 0, 0.5], ["O", "4i", 0.2053, 0, 0.5529], ["O", "4i", 0.3201, 0, 0.9088], ["O", "8j", 0.0219, 0.2308, 0.332]], "relaxed_in": "r²SCAN", "starting_structure": "a calculated one from the Open Quantum Materials Database"}, "values": {"r²SCAN_gap_without_the_coupling_eV": 3.41, "r²SCAN_gap_with_the_coupling_eV": 3.41, "valence_top_at": "zone-boundary point k = (0, 0, 0.5)", "conduction_bottom_at": "Γ", "valence_spin_splitting_meV": 0, "valence_spin_splitting_coefficient_α_eV_Å": 0, "conduction_spin_splitting_meV": 0, "conduction_spin_splitting_coefficient_α_eV_Å": 0}, "ground_state": {"method": "r²SCAN", "program": "dft", "energy_above_hull_meV_per_atom": 35, "magnetic_order": "none"}, "notes_on_the_results": {"notes": ["Without the coupling, neither edge is a threefold level that lies clear of the other bands, so no split-off energy is given."]}, "run_times": {"this_property": ["r²SCAN+SOC single point with band energies (12 atoms, 63 k-points, with a search for the band edges over many further k-points): 14 s on 16 vCPUs (AMD EPYC)."]}}